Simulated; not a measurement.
{"formula": "FrFeI3", "space_group": "C2/c", "property": "Bader charges", "method": {"name": "r²SCAN+U+rVV10 (U = 2.5 eV on Fe), with Bader's analysis of the density", "program": "our DFT code", "known_error": "In our tests on over 100 crystals, our DFT code's and VASP's mean charges of an element differed by 0.01 e in the median, and by about 0.3 e at most, in perchlorates, where our DFT code's match a calculation with all the electrons."}, "notes": ["A Bader charge is not an oxidation state: in a salt it's usually smaller, and in an alloy it also counts how the atoms share the space.", "Our own script averages the atoms' charges, and gives any maximum of the density on a bond between two like atoms of a non-metal or metalloid to those atoms.", "The values leave out spin–orbit coupling.", "The remaining notes are on the crystal's structure and ground state.", "Nearly all the compounds of Fr from which the hull is built are copies of like elements' compounds, so a missing competing phase is likelier than usual.", "In our tests on five chlorides and bromides, the gap in r²SCAN with a U was up to 1.5 eV too narrow.", "With spin–orbit coupling a gap in r²SCAN+U+rVV10 is usually too narrow, so it needn't be nearer the real one than the gap without.", "r²SCAN+U+rVV10 can choose the wrong magnetic order, or give one to a crystal that really has none.", "With a U, an order of the d orbitals can distort a crystal far more than it really does."], "caution": "The crystal's structure or ground state is in some doubt; see the notes after the results.", "structure": {"cell": {"a": 8.128, "b": 14.177, "c": 6.817, "beta": 90.3}, "sites": [["Fr", "4e", 0, 0.3318, 0.25], ["Fe", "4a", 0, 0, 0], ["I", "4e", 0, 0.8366, 0.25], ["I", "8f", 0.2444, 0.0804, 0.2426]], "relaxed_in": "r²SCAN+U+rVV10 (U = 2.5 eV on Fe)", "starting_structure": "a guess, made by putting other elements into another crystal's structure, with its cell estimated from like compounds, by learned potentials and a fit to DFT's volumes"}, "values": {"mean_charges_e": {"Fr": 0.84, "Fe": 1.08, "I": -0.64}, "mean_basin_volumes_Å3": {"Fr": 44.3, "Fe": 13.1, "I": 46.3}}, "ground_state": {"method": "r²SCAN+U+rVV10", "program": "our DFT code", "energy_above_hull_meV_per_atom": 0, "magnetic_order": "antiferromagnetic"}, "notes_on_the_results": {"notes": ["The remaining notes are on the crystal's structure and ground state.", "The crystal's relaxation began in space group P6_3/mmc with 10 atoms in the primitive cell, and didn't keep that symmetry.", "The ground state's band edges weren't searched for again with spin–orbit coupling, so its gap with that may be too wide."]}, "run_times": {"this_property": ["Our DFT code, r²SCAN+U+rVV10 single point with Bader charges (20 atoms, 80 k-points, spin-polarised): 5.4 min on 16 vCPUs (Intel Xeon)."]}}